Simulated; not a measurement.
{"material": "amorphous In₇₉Sn₂₁ oxide", "family": "amorphous oxide semiconductors", "design": {"base": "In", "second": "Sn", "second_percent": 21, "third": null, "third_percent": 0, "fourth": null, "fourth_percent": 0}, "nominal_atomic_percent": {"In": 30.33, "O": 61.61, "Sn": 8.06}, "method": "One cell of this glass, which learned potentials quenched from the melt and DFT then relaxed. One cell's values scatter about the glass's. Springs kept the hot anions from pairing. So fast a quench leaves more disorder than a real glass has, and the composition may really crystallise or unmix. VASP then calculated the cells in r²SCAN+rVV10 at one k-point, without spin. A cell counts as relaxed if no force is over 0.15 eV/Å. A learned potential proposes how the ions follow a strain or a field, and directions in which it slides are pinned. That can leave one cell's modulus a fifth too high. The moduli are Voigt's averages, an upper bound. Neighbours are counted within 1.32 times the cation's usual distance to its three nearest anions, and their means are over the cations. The mean bond length averages each kind of bond's median. The formation energy is from the elements' crystals and molecules, whose runs had their own cutoff and k-meshes, with no correction. The electrons' responses are plain r²SCAN's. The spectrum is of independent electrons on a finer mesh, with the empty bands raised by HSE06's shift. Tauc's line is fitted where α is 30,000 to 200,000 per cm, and no gap is given where it ends well below the cells' lowest transitions. The index is at 633 nm, from ε∞ in a finite field, with that spectrum's dispersion.", "check_against_measurements": {"summary": "Against measurements on dense films and bulk glasses of oxides and oxynitrides, this method's mean error, and its root-mean-square error in a change, were: density 1% low and 5% (45 cases); Young's modulus 18% low and 21% (29 cases); index 1% high and 3% (34 cases); dielectric constant κ 3% low and 37% (76 cases); Tauc gap 13% low and 23% (31 cases, and 1 with no value). Over amorphous materials of all sorts, they were 1% high and 2% for 50 bond lengths, and 1% high and 13% for 53 coordination numbers. No formation energy or thermal conductivity was compared.", "properties": {"density": {"bar": "met", "least_change_taken_as_resolved": "12%"}, "Young's modulus": {"bar": "missed, with an error in a change of 21% (23% among films), against a bar of 11% and 64% for predicting no change", "least_change_taken_as_resolved": "26%"}, "refractive index": {"bar": "missed, with an error in a change of 4.1% among films, against a bar of 3.5% and 19% for predicting no change", "least_change_taken_as_resolved": "7%"}, "dielectric constant κ": {"bar": "missed, with an error in a change of 37% (45% among films), against a bar of 15% and 90% for predicting no change", "least_change_taken_as_resolved": "57%"}, "mean bond length": {"bar": "missed, with an error in a change of 2.7% among films, against a bar of 2% and 22% for predicting no change", "least_change_taken_as_resolved": "4%"}, "mean coordination number": {"bar": "missed, with an error in a change of 13% (15% among films), against a bar of 10% and 69% for predicting no change", "least_change_taken_as_resolved": "17%"}}}, "atoms_in_the_cell": {"In": 30, "O": 61, "Sn": 8}, "density_g_per_cm3": 6.872, "youngs_modulus_gpa": 114.864, "mean_coordination": 5.842, "mean_bond_length_angstrom": 2.141, "formation_energy_ev_per_atom": -1.776, "bulk_modulus_gpa": 116.82, "shear_modulus_gpa": 42.984, "failures": [], "structure_from_the_learned_potential": {"cubic_cell_side_angstrom": 10.947, "positions_angstrom": {"In": [[1.779, 9.209, 5.673], [10.192, 4.935, 2.709], [9.448, 3.6, 7.02], [1.582, 5.431, 5.554], [9.876, 0.155, 5.281], [6.953, 6.072, 8.881], [7.66, 10.379, 2.802], [10.036, 7.792, 4.009], [2.158, 7.365, 2.866], [7.61, 0.68, 7.554], [1.886, 3.552, 1.234], [3.064, 10.723, 8.25], [3.115, 9.715, 0.242], [10.213, 1.727, 2.057], [2.269, 7.783, 8.573], [9.569, 3.954, 10.266], [4.286, 4.43, 3.375], [4.449, 6.218, 0.4], [7.373, 5.705, 4.262], [5.075, 10.698, 5.569], [7.871, 7.335, 0.897], [7.658, 8.6, 6.266], [5.342, 2.386, 9.386], [9.981, 9.258, 8.763], [4.89, 9.029, 2.906], [0.439, 6.841, 10.786], [2.938, 2.615, 6.362], [9.918, 6.579, 7.134], [5.928, 9.205, 9.036], [2.347, 0.486, 3.376]], "O": [[8.764, 9.503, 4.384], [9.648, 8.209, 0.037], [3.335, 2.345, 2.392], [0.618, 6.127, 3.672], [0.263, 2.491, 0.274], [7.699, 4.141, 5.701], [5.77, 5.388, 1.946], [8.568, 2.556, 0.719], [2.537, 3.314, 10.087], [1.332, 8.735, 10.813], [8.265, 4.033, 3.06], [3.926, 10.726, 1.773], [8.738, 5.002, 8.459], [10.517, 4.978, 5.96], [4.382, 3.267, 7.799], [3.682, 9.29, 6.614], [7.481, 2.006, 9.185], [5.531, 2.824, 0.496], [7.769, 10.177, 9.446], [5.359, 5.753, 4.724], [5.767, 0.069, 3.536], [8.956, 1.807, 6.186], [0.41, 3.231, 2.871], [1.828, 4.243, 7.356], [4.989, 0.397, 8.906], [2.847, 9.335, 3.731], [2.316, 0.402, 10.165], [3.739, 7.927, 1.473], [9.169, 10.2, 7.028], [6.32, 7.488, 10.361], [6.792, 8.609, 2.122], [0.845, 0.289, 1.908], [3.454, 0.987, 5.144], [8.772, 6.591, 2.721], [6.05, 7.305, 7.382], [3.879, 8.912, 9.438], [6.004, 2.872, 3.163], [2.872, 3.969, 4.788], [3.356, 6.421, 7.417], [5.654, 8.587, 4.858], [0.301, 8.403, 2.36], [6.348, 1.439, 5.961], [8.54, 6.947, 5.427], [5.11, 5.052, 9.652], [6.662, 0.433, 1.056], [0.859, 10.923, 4.855], [7.939, 5.208, 0.125], [2.852, 7.018, 4.89], [6.384, 9.982, 7.09], [10.324, 0.018, 10.047], [0.233, 7.123, 8.739], [1.832, 1.382, 7.671], [10.391, 2.802, 8.737], [2.962, 5.298, 1.896], [10.856, 5.087, 0.661], [2.572, 6.222, 10.077], [8.537, 7.793, 8.13], [0.197, 7.855, 5.804], [1.279, 9.488, 7.857], [9.177, 10.807, 1.392], [8.714, 1.249, 3.619]], "Sn": [[8.181, 0.719, 10.687], [7.468, 2.475, 4.675], [3.239, 4.727, 8.713], [4.579, 7.234, 5.973], [10.842, 9.765, 0.877], [5.115, 1.388, 1.964], [1.075, 1.834, 9.501], [7.027, 3.897, 1.406]]}}, "structure_relaxed_by_dft": {"cubic_cell_side_angstrom": 10.908, "positions_angstrom": {"In": [[1.777, 9.189, 5.652], [10.168, 4.885, 2.748], [9.428, 3.59, 6.994], [1.56, 5.451, 5.546], [9.834, 0.173, 5.247], [6.918, 6.018, 8.852], [7.638, 10.341, 2.787], [10.016, 7.756, 3.985], [2.168, 7.33, 2.843], [7.566, 0.706, 7.535], [1.877, 3.544, 1.218], [3.08, 10.702, 8.212], [3.123, 9.665, 0.242], [10.176, 1.709, 2.062], [2.261, 7.759, 8.544], [9.535, 3.931, 10.236], [4.253, 4.409, 3.385], [4.44, 6.182, 0.394], [7.344, 5.696, 4.252], [5.053, 10.668, 5.556], [7.845, 7.295, 0.893], [7.639, 8.583, 6.225], [5.291, 2.426, 9.353], [9.982, 9.246, 8.693], [4.875, 8.995, 2.907], [0.425, 6.795, 10.741], [2.863, 2.606, 6.333], [9.871, 6.538, 7.108], [5.933, 9.147, 8.988], [2.334, 0.499, 3.359]], "O": [[8.752, 9.464, 4.355], [9.616, 8.177, 0.027], [3.312, 2.349, 2.395], [0.636, 6.106, 3.637], [0.241, 2.479, 0.288], [7.651, 4.147, 5.71], [5.766, 5.396, 1.958], [8.526, 2.553, 0.738], [2.512, 3.274, 10.045], [1.341, 8.683, 10.753], [8.239, 4.0, 3.072], [3.907, 10.698, 1.768], [8.727, 5.003, 8.425], [10.45, 4.945, 5.868], [4.324, 3.258, 7.735], [3.681, 9.247, 6.597], [7.444, 2.047, 9.162], [5.498, 2.824, 0.511], [7.756, 10.16, 9.413], [5.339, 5.708, 4.73], [5.744, 0.071, 3.534], [8.923, 1.818, 6.149], [0.434, 3.184, 2.901], [1.749, 4.248, 7.337], [4.999, 0.428, 8.855], [2.846, 9.31, 3.723], [2.336, 0.389, 10.131], [3.738, 7.896, 1.461], [9.139, 10.196, 6.992], [6.284, 7.441, 10.326], [6.765, 8.581, 2.1], [0.852, 0.28, 1.888], [3.419, 0.974, 5.145], [8.749, 6.552, 2.705], [6.036, 7.265, 7.37], [3.884, 8.883, 9.389], [5.97, 2.869, 3.167], [2.831, 3.969, 4.785], [3.337, 6.387, 7.39], [5.665, 8.535, 4.844], [0.318, 8.384, 2.344], [6.312, 1.451, 5.939], [8.527, 6.929, 5.402], [5.097, 4.983, 9.612], [6.622, 0.434, 1.051], [0.853, 10.896, 4.826], [7.906, 5.183, 0.113], [2.873, 6.985, 4.849], [6.363, 9.952, 7.064], [10.341, 0.045, 9.984], [0.242, 7.064, 8.693], [1.794, 1.363, 7.646], [10.323, 2.761, 8.706], [2.958, 5.285, 1.884], [10.818, 5.05, 0.685], [2.563, 6.185, 10.051], [8.515, 7.796, 8.096], [0.243, 7.777, 5.782], [1.264, 9.465, 7.824], [9.145, 10.76, 1.361], [8.666, 1.241, 3.599]], "Sn": [[8.128, 0.743, 10.652], [7.437, 2.49, 4.664], [3.183, 4.698, 8.68], [4.572, 7.195, 5.957], [10.814, 9.725, 0.854], [5.088, 1.392, 1.968], [1.016, 1.754, 9.484], [6.999, 3.891, 1.412]]}}, "run_times": ["melt and quench on the learned potential PET-MAD-S 1.6, 3 runs (99 atoms): 3,208 to 3,982 s each on 16 vCPUs (AMD EPYC, Intel Xeon).", "r²SCAN+rVV10 relaxation in VASP, 6 runs (99 atoms): 769 to 3,925 s each on 16 vCPUs (AMD EPYC, Intel Xeon).", "r²SCAN response to a field in VASP, 4 runs (99 atoms): 1,564 to 3,740 s each on 16 vCPUs (AMD EPYC, Intel Xeon).", "r²SCAN+rVV10 force constants in VASP, 4 runs (99 atoms): 828 to 1,304 s each on 16 vCPUs (AMD EPYC, Intel Xeon).", "r²SCAN+rVV10 elastic constants in VASP, 6 runs (99 atoms): 1,526 to 2,712 s each on 16 vCPUs (AMD EPYC, Intel Xeon).", "HSE06 levels in VASP, 4 runs (99 atoms): 239 to 482 s each on 16 vCPUs (AMD EPYC, Intel Xeon).", "r²SCAN optical spectrum in VASP, 4 runs (99 atoms): 1,396 to 2,415 s each on 16 vCPUs (AMD EPYC).", "melt and quench on the learned potential PET-MAD-S 1.6 (with VASP's single points, to correct its pressure), 3 runs (99 atoms): 4,757 to 5,253 s each on 16 vCPUs (AMD EPYC)."]}